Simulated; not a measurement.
{"formula": "Na3NiSc2O6", "space_group": "C2/m", "property": "magnetic ground state among collinear orders", "method": {"name": "r²SCAN+U (U = 2.4 eV on Ni)", "program": "dft", "known_error": "On oxides and halides with a U in our tests, it told rightly whether a magnet has a net moment or is an antiferromagnet in 158 of 184, missed measured ordered moments by 0.3 μB on average, and gave an order to 10 of 11 that really have none. Its competing phases and elements may have used any of our builds. Put on one zero, their energies agreed within 0.13 meV per atom in nine of ten, but about one magnetic run in fifty ended in another state."}, "notes": ["The moments are spins alone, and a site's is that within a sphere whose radius is about 0.4 of its atom's shortest bond.", "A label such as O1 counts that element's sites, in the structure's order.", "In our tests on oxides, the gap in r²SCAN with a U missed measured ones by 0.5 eV on average, and was about as often too wide as too narrow."], "caution": "Some of these results are doubtful; see the notes after them.", "values": {"magnetic_order": "antiferromagnetic", "kind_of_order_is_decided_in_this_method": false, "net_moment_μB_per_formula_unit": 0.0, "site_moments_μB": {"Ni": [1.06, -1.06], "O1": [0.09, -0.09]}, "list_of_orders": [{"order": "the ground state's order (spins opposed in all of the Ni–Ni pairs at 5.30 Å, half at 5.36 Å and none at 5.64 Å)", "energy_meV_per_magnetic_atom": -0.5}, {"order": "spins opposed in all of the Ni–Ni pairs at 5.30 Å, half at 5.36 Å and all at 5.64 Å", "energy_meV_per_magnetic_atom": -0.3}, {"order": "spins opposed in none of the Ni–Ni pairs at 5.30 Å, all at 5.36 Å and all at 5.64 Å", "energy_meV_per_magnetic_atom": -0.2}, {"order": "spins opposed in none of the Ni–Ni pairs at 5.30 Å, none at 5.36 Å and all at 5.64 Å", "energy_meV_per_magnetic_atom": -0.1}, {"order": "parallel spins", "energy_meV_per_magnetic_atom": 0}]}, "structure": {"cell": {"a": 5.297, "b": 9.313, "c": 5.638, "beta": 107.53}, "sites": [["Na", "2a", 0, 0, 0], ["Na", "4g", 0, 0.337, 0], ["Ni", "2d", 0, 0.5, 0.5], ["Sc", "4h", 0, 0.1698, 0.5], ["O", "4i", 0.2553, 0, 0.6932], ["O", "8j", 0.2353, 0.3357, 0.7096]], "relaxed_in": "r²SCAN+U (U = 2.4 eV on Ni)", "starting_structure": "a calculated one from the Alexandria database"}, "ground_state": {"method": "r²SCAN+U", "program": "dft", "energy_above_hull_meV_per_atom": 45}, "notes_on_the_results": {"notes": ["By their coarse meshes of k-points, the list's energies can be several meV off.", "The lowest orders that were compared lie within 1 meV per magnetic atom of each other, so in this method the crystal would order only below about 10 K, if at all, unless other pairs of spins couple more strongly.", "The magnetic order is undecided, since the lowest states are too close to rank with confidence. One of them has a net moment of 1.0 μB per formula unit, and the values are for another. Spins are opposed in all of the Ni–Ni pairs at 5.30 Å and in half at 5.36 Å. The spins form alternating (110) layers, 4.4 Å apart.", "This is the lowest state found from seven collinear starts. The list's distances and energies, per Ni, are from rougher runs with fewer k-points, on the structure relaxed from parallel spins. With the full k-points, and relaxed only where that promised a gain, this state lies 0.5 meV per Ni below parallel spins. Relaxing this order promised next to no gain, so its structure is the one to which the parallel start relaxed. The gap depends on the order: in r²SCAN+U and on the same k-points, another state, with a net moment of 1.0 μB per formula unit, has a gap that is 0.19 eV narrower. The list leaves out further states, from +0.4 up.", "The electrons with a U may settle in several states, and this is the lowest that a search found in this cell. A run that starts from free atoms' orbitals, with high parallel spins, ends instead in another insulating state with moments of 2.0 μB. That lies 38 meV per atom above the lowest state that a search of the orbitals finds, with both on a starting guess that a learned potential had relaxed and DFT hadn't."]}}